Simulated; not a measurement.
{"formula": "MoMn3Ni12", "space_group": "P4/mmm", "property": "electric field gradients and quadrupole couplings", "method": {"name": "r²SCAN", "program": "our DFT code", "known_error": "In our tests on 74 crystals, none a known magnet or with a U, 83 quadrupole couplings lay typically 10% from the measured ones, but small ones can be far off, and in four salts with nearly degenerate d orbitals Fe's Mössbauer splittings were mostly 1.6 to 3 times too large."}, "notes": ["The gradients are for atoms at rest. Vzz is the tensor's principal value of largest size. A coupling is the size of eQVzz/h, for the isotope's tabulated quadrupole moment Q (Stone, IAEA, INDC(NDS)-0833, 2021). A site's number counts its element's sites in the structure's order.", "The gradients are those of the magnetic state, whose order, uneven filling of the orbitals or slight distortion can give a site a gradient or an asymmetry that the structure's symmetry forbids. Where it makes a site's atoms differ, the largest is given. An NQR line leaves out the hyperfine field of that order, which would split it.", "The remaining notes are on the crystal's structure and ground state.", "r²SCAN can give a metal moments that are too large, or that the real one lacks, and can choose the wrong order."], "caution": "Some of these results are doubtful; see the notes after them.", "values": {"sites": {"Mo": {"Vzz_1e21_V_per_m2": 2.23, "asymmetry": 0.0, "isotope": "95Mo", "quadrupole_coupling_size_MHz": 1.19, "highest_NQR_line_MHz": 0.356}, "Mn1": {"Vzz_1e21_V_per_m2": 0.0}, "Mn2": {"Vzz_1e21_V_per_m2": 0.13, "asymmetry": 0.0, "Vzz_axis": "along c", "isotope": "55Mn", "quadrupole_coupling_size_MHz": 1.06, "highest_NQR_line_MHz": 0.317}, "Ni1": {"Vzz_1e21_V_per_m2": -2.75, "asymmetry": 0.0, "isotope": "61Ni", "quadrupole_coupling_size_MHz": 10.8, "highest_NQR_line_MHz": 5.38}, "Ni2": {"Vzz_1e21_V_per_m2": 1.21, "asymmetry": 0.0, "isotope": "61Ni", "quadrupole_coupling_size_MHz": 4.73, "highest_NQR_line_MHz": 2.37}, "Ni3": {"Vzz_1e21_V_per_m2": 1.25, "asymmetry": 0.0, "isotope": "61Ni", "quadrupole_coupling_size_MHz": 4.89, "highest_NQR_line_MHz": 2.44}, "Ni4": {"Vzz_1e21_V_per_m2": -0.79, "asymmetry": 0.57, "isotope": "61Ni", "quadrupole_coupling_size_MHz": 3.09, "highest_NQR_line_MHz": 1.63}, "Ni5": {"Vzz_1e21_V_per_m2": 1.23, "asymmetry": 0.18, "isotope": "61Ni", "quadrupole_coupling_size_MHz": 4.84, "highest_NQR_line_MHz": 2.43}}}, "structure": {"cell": {"a": 3.561, "c": 14.261}, "sites": [["Mo", "1a", 0, 0, 0], ["Mn", "1b", 0, 0, 0.5], ["Mn", "2g", 0, 0, 0.2544], ["Ni", "1c", 0.5, 0.5, 0], ["Ni", "1d", 0.5, 0.5, 0.5], ["Ni", "2h", 0.5, 0.5, 0.2499], ["Ni", "4i", 0, 0.5, 0.1253], ["Ni", "4i", 0, 0.5, 0.3762]], "relaxed_in": "r²SCAN", "starting_structure": "a calculated one from the Alexandria database"}, "ground_state": {"method": "r²SCAN", "program": "our DFT code", "energy_above_hull_meV_per_atom": 17, "magnetic_order": "antiferromagnetic", "kind_of_order_is_decided_in_this_method": false}, "notes_on_the_results": {"notes": ["At Mn2, a coarser mesh of k-points changes the gradient by 19%.", "By Löwdin's projections, Mn2's d orbitals hold 5.69 electrons, and dxy + dx²−y² − (dxz + dyz)/2 − dz² is +0.01, with z along the axis of Vzz. These counts move charge from anions to cations, so they compare only between sites with like neighbours, and to about 0.03 electron. A positive imbalance makes Vzz more positive, but uneven p orbitals, which aren't counted, often outweigh it.", "At Mn1, Vzz is under 0.005 in size, and is counted as zero.", "The gradient at Ni1, Ni2, Ni3, Ni4 and Ni5 is less sure than the known error says. In our repeats of gradients over 0.3 × 10²¹ V/m² that passed our other checks, our DFT code's and VASP's sizes differed by over a quarter at 17 of 48 sites of Ni and 12 of 44 of Ir, against 4% of all others.", "At Mo, Ni1, Ni2, Ni3, Ni4 and Ni5, a coarser mesh of k-points may change the gradient by up to a quarter, or by 0.04 × 10²¹ V/m² where it is small.", "The remaining notes are on the crystal's structure and ground state.", "The magnetic order is undecided, since the lowest states are too close to rank with confidence."]}, "run_times": {"this_property": ["Our DFT code, r²SCAN single point with electric field gradients, 2 runs (32 atoms, spin-polarised): 55 s (128 k-points) and 2.1 min (288 k-points) on 16 vCPUs (AMD EPYC).", "Our DFT code, r²SCAN single point (32 atoms, 676 k-points, spin-polarised): 2.7 min on 16 vCPUs (AMD EPYC).", "Together these used 93 vCPU-minutes."]}}